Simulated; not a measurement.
{"formula": "MgZrN2", "space_group": "R-3m", "property": "point defect", "of": {"defect": "S on N's site"}, "method": {"name": "r²SCAN supercell at one k-point, searched from several starting structures in PBEsol, corrected for its size, and set against HSE06's band edges", "program": "VASP 6.6.1, with our DFT code for the band edges and the permittivity, and pydefect 0.10.1 for the correction"}, "notes": ["Charges from +1 to −1 were calculated, in a supercell of 60 atoms whose images lie 9.6 Å apart. There, at one mean-value k-point, away from Γ, VASP relaxed ten defect structures with PBEsol, and then, with r²SCAN, the best at each charge that the defect held. A relaxation stops, often at its first step in the second functional, once it is predicted to gain under 4 meV more in the first or 8 meV in the second, and that gain is counted. One that runs out of steps may have up to 50 meV left. The size correction (after Kumagai and Oba) uses a static permittivity of 24 to 62 by axis.", "N₂ is taken as no richer than at 1000 K and 1 bar, and all else is at 0 K.", "Only the nearest neighbours are listed, so longer bonds may be left out.", "The remaining notes are on the crystal's structure and ground state.", "The gap in r²SCAN is typically 20 to 30% too narrow, by our tests."], "caution": "Some of these results are doubtful; see the notes after them.", "values": {"host_band_gap_eV": 2.04, "stable_charges": [1, 0], "further_charges_may_be_stable": true, "transition_levels": [{"charges": "+1/0", "above_valence_band_eV": 2.04, "below_conduction_band_eV": 0.0, "kind": "shallow donor"}], "formation_energy_with_fermi_level_at_valence_band_top_eV": {"+1": 0.22, "0": 2.26}, "formation_energy_with_fermi_level_in_mid_gap_eV": 1.24, "growth_for_these_energies": {"favours_the_defect": "most", "chemical_potentials_from_elements_at_0_K_eV": {"S": -2.05, "N": -1.03}, "in_equilibrium_with": ["solid MgS from the Materials Project", "solid MgZr₃N₄ from our own calculations"]}}, "structure": {"cell": {"a": 3.214, "c": 15.383}, "sites": [["Mg", "3a", 0, 0, 0], ["Zr", "3b", 0, 0, 0.5], ["N", "6c", 0, 0, 0.2461]], "relaxed_in": "r²SCAN", "starting_structure": "a calculated one from the Alexandria database"}, "ground_state": {"method": "r²SCAN", "program": "our DFT code", "energy_above_hull_meV_per_atom": 11, "magnetic_order": "none"}, "notes_on_the_results": {"notes": ["Aligned by the mean electrostatic potential, HSE06's valence-band top lies 0.51 eV below r²SCAN's, and its conduction-band bottom 0.08 eV above r²SCAN's, whose gap is 1.45 eV with the supercell's settings. Unless it is said below, a deep level stays put while those edges move, so its depth changes by that edge's shift.", "The level (+1/0) is shallow: no deeper state of its electron was found by a search that began in PBEsol, and a hydrogen-like model with a calculated band mass of 0.38 free-electron masses binds it by under 0.01 eV.", "At a charge of +1, it has 3 Mg at 2.37 Å and 3 Zr at 2.53 Å, where N had 3 Zr at 2.22 Å and 3 Mg at 2.29 Å, and lies 0.3 Å off the site.", "At a charge of −1 the extra electrons spread widely from each of the search's usual starting structures that settled in PBEsol, whose conduction band lies too low. So four distorted starting structures were relaxed again at a k-point where that band lies 0.19 eV higher. None gave a settled structure with those electrons localised in the gap. A DX centre isn't ruled out.", "The remaining notes are on the crystal's structure and ground state.", "The crystal lies 11 meV per atom above another structure of this formula, one from the Materials Project in space group I4_1/amd."], "on_the_method": {"known_error": "Twenty donors' levels were 0.15 eV from measured ones on average, but the seven deeper than 0.1 eV were 0.4 off and the worst 1.4; formation energies were 0.5 eV off for Schottky and Frenkel pairs, nearly all in halides, and a like calculation of neutral oxygen vacancies was 0.8 eV off."}}, "run_times": {"this_property": ["Our DFT code, r²SCAN single point (4 atoms, 196 k-points): 5 s on 4 vCPUs (AMD EPYC).", "Our DFT code, HSE06 single point with band energies (4 atoms, 432 k-points, bands at 2 k-points): 21 s on 16 vCPUs (AMD EPYC).", "Our DFT code, r²SCAN single point with band energies (4 atoms, 500 k-points, bands at 4 k-points): 5 s on 4 vCPUs (AMD EPYC).", "Our DFT code, r²SCAN DFPT Γ-point phonons, permittivity and Born charges with their ground state (4 atoms, 338 k-points, further k-points of its own for the field's response): 26 s on 4 vCPUs (AMD EPYC).", "pydefect, finite-size charge corrections, 9 runs: 2 s each on 4 vCPUs (Intel Xeon), summing to 18 s.", "Its runs, timed or not, include those on the perfect crystal, and any on an element, but not those behind its hull of competing phases."]}}